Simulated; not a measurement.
{"formula": "BiTeSe", "space_group": "C2/m", "property": "phonon spectrum", "method": {"name": "harmonic phonons by finite displacements in r²SCAN+rVV10", "program": "Our DFT code for the forces and phonopy 4.13 for the interpolation, with our own scripts for the force constants and sums", "known_error": "In our tests of r²SCAN, 11 of 136 crystals with a measured structure had an imaginary mode, and in 7 crystals whose lowest mode was at 20i to 73i cm⁻¹, VASP's lay within 9 cm⁻¹ of it."}, "notes": ["The LO–TO splitting is from Born charges and ε∞ found by perturbation theory in our DFT code with r²SCAN.", "The zone's boundary is listed only where a wave doubles the cell.", "A negative frequency is an imaginary one.", "Wavevectors q are in the reciprocal axes of the conventional cell.", "The vibrations are calculated without spin–orbit coupling, which can shift them with such heavy atoms.", "The remaining notes are on the crystal's structure and ground state.", "The ground state's two gaps alone don't show whether spin–orbit coupling has inverted the bands.", "Without spin–orbit coupling, the gap in r²SCAN+rVV10 of a compound of Pb, Bi or Po can be far wider than the real one, as it is in PbTe and Bi₂Te₃.", "With spin–orbit coupling a gap in r²SCAN+rVV10 is usually too narrow, unless the bands are inverted, so it needn't be nearer the real one than the gap without."], "caution": "Some of these results are doubtful; see the notes after them.", "values": {"has_imaginary_modes": null, "highest_frequency_cm-1": 199, "optical_frequencies_at_gamma_cm-1": [29, 38, 42, 57, 71, 76, 102, 103, 116, 127, 129, 130, 138, 169, 179], "frequencies_at_zone_boundary_cm-1": {"q = (1, 0, 0)": [-1, 14, 21, 34, 38, 51, 67, 73, 80, 100, 113, 117, 118, 132, 135, 156, 173, 179], "q = (1, 0, 1/2)": [10, 20, 30, 41, 55, 69, 72, 75, 82, 102, 108, 117, 122, 130, 138, 166, 187, 196], "q = (0, 0, 1/2)": [12, 14, 35, 38, 54, 66, 67, 76, 80, 106, 112, 113, 120, 131, 137, 167, 187, 199], "q = (1/2, 1/2, 0)": [26, 32, 34, 44, 50, 62, 72, 76, 84, 98, 106, 114, 121, 121, 131, 135, 174, 174], "q = (1/2, 1/2, 1/2)": [35, 39, 46, 49, 64, 70, 76, 81, 84, 99, 110, 118, 120, 121, 123, 164, 190, 191]}, "dispersion_cm-1": {"(ζ, 0, 0)": {"ζ = 0": [0, 0, 0, 29, 41, 42, 57, 71, 75, 102, 112, 116, 127, 129, 138, 149, 173, 179], "ζ = 1/4*": [1, 3, 12, 30, 36, 46, 60, 71, 76, 102, 112, 116, 126, 129, 137, 151, 173, 179], "ζ = 1/2*": [-2, 7, 24, 30, 32, 50, 66, 70, 77, 101, 112, 115, 125, 131, 136, 153, 173, 179], "ζ = 2/3*": [-2, 10, 26, 31, 33, 51, 69, 70, 78, 100, 113, 114, 122, 131, 135, 155, 173, 179], "ζ = 3/4*": [-2, 11, 25, 33, 34, 51, 68, 71, 79, 100, 114, 114, 121, 132, 135, 156, 173, 179], "ζ = 1": [-1, 14, 21, 34, 38, 51, 67, 73, 80, 100, 113, 117, 118, 132, 135, 156, 173, 179]}, "(0, ζ, 0)": {"ζ = 0": [0, 0, 0, 29, 38, 42, 71, 75, 97, 103, 116, 127, 129, 129, 138, 140, 169, 179], "ζ = 1/4*": [19, 27, 38, 38, 54, 60, 70, 83, 87, 97, 106, 114, 122, 126, 132, 143, 170, 177], "ζ = 1/2*": [27, 33, 33, 45, 48, 63, 71, 76, 85, 98, 107, 111, 119, 125, 130, 135, 174, 174], "ζ = 3/4*": [20, 30, 38, 44, 55, 62, 71, 87, 91, 99, 105, 117, 117, 128, 129, 139, 171, 177], "ζ = 1": [-1, 14, 21, 34, 38, 51, 67, 73, 80, 100, 113, 117, 118, 132, 135, 156, 173, 179]}, "(0, 0, ζ)": {"ζ = 0": [0, 0, 0, 29, 39, 42, 57, 71, 75, 102, 105, 116, 127, 129, 130, 138, 177, 179], "ζ = 1/8*": [-5, 4, 23, 30, 37, 48, 59, 73, 76, 102, 106, 116, 123, 129, 134, 142, 177, 183], "ζ = 5/24*": [-6, 7, 32, 36, 38, 53, 60, 74, 76, 103, 108, 116, 120, 130, 135, 149, 179, 188], "ζ = 1/4*": [-5, 8, 33, 38, 41, 55, 62, 76, 76, 104, 109, 115, 120, 131, 136, 153, 181, 191], "ζ = 3/8*": [10, 11, 35, 39, 51, 63, 65, 76, 79, 105, 111, 114, 120, 131, 137, 163, 185, 197], "ζ = 1/2": [12, 14, 35, 38, 54, 66, 67, 76, 80, 106, 112, 113, 120, 131, 137, 167, 187, 199]}}, "density_of_states": {"bin_width_cm-1": 10, "percent_of_modes": [1, 2, 4, 9, 7, 5, 5, 9, 7, 4, 9, 9, 8, 5, 2, 2, 2, 4, 5, 2], "percent_imaginary": "<0.1"}, "mean_frequency_cm-1": null, "zero_point_energy_meV_per_atom": null, "vibrational_entropy_J_per_K_mol_atoms": null, "isochoric_heat_capacity_J_per_K_mol_atoms": null}, "structure": {"cell": {"a": 15.95, "b": 4.333, "c": 5.95, "beta": 106.44}, "sites": [["Bi", "4i", 0.1621, 0, 0.2492], ["Te", "4i", 0.4809, 0, 0.7525], ["Se", "4i", 0.2086, 0, 0.7227]], "relaxed_in": "r²SCAN+rVV10", "starting_structure": "a calculated one from the Alexandria database"}, "ground_state": {"method": "r²SCAN+rVV10", "program": "our DFT code", "energy_above_hull_meV_per_atom": 52, "magnetic_order": "none"}, "notes_on_the_results": {"notes": ["The force constants are from frozen waves at 6 distinct wavevectors, on a superlattice that is at least 8 Å across. One more wave was calculated, where the interpolation was imaginary.", "It isn't settled whether any mode is imaginary. The lowest calculated mode is 3i cm⁻¹ at q = (0, 0, 1/5). That mode's stiffness is within the calculation's noise of zero. It has 48% of its kinetic energy on Bi, 31% on Te and 21% on Se, and moves the atoms mostly along b.", "The optical frequencies at Γ are without the shift of the longitudinal modes, which takes none above the highest.", "The sums over the modes don't count as values, since they need every mode to be real, which is in doubt. With every imaginary mode taken as a real one of the same size, the sums over the zone give a mean frequency of 95 cm⁻¹, a zero-point energy of 17.6 meV per atom, and at 298 K an entropy of 48.8 and a heat capacity of 24.4 J/(K·mol of atoms).", "The dispersion's lines are in the reciprocal axes of the conventional cell, and run from Γ up to the wave that doubles the primitive cell. A point with * is interpolated, which is least sure for the lowest branches, and can make a real mode imaginary. At ζ = 0 the longitudinal modes have their shift for that direction. On a superlattice under 10 Å across, a low mode with * can be off by half or more, as one was in our test of HfVGe. A mode with * that lies below the lowest calculated one may be the interpolation's own error. Here the interpolation may well make the lowest modes too soft."]}, "run_times": {"this_property": ["Our DFT code, r²SCAN+rVV10 single point, 2 runs (6 atoms): 22 s (288 k-points) and 27 s (300 k-points) on 4 vCPUs (AMD EPYC).", "Our DFT code, r²SCAN+rVV10 single point, 54 runs: from 13 s (6 atoms, 288 k-points) to 2.7 min (30 atoms, 60 k-points) on 16 vCPUs (AMD EPYC), summing to 35 min.", "Our DFT code, r²SCAN DFPT permittivity and Born charges with their ground state (6 atoms, 200 k-points, 1,170-point k-mesh for the density and further k-points of its own for the field's response): 8.2 min on 16 vCPUs (AMD EPYC).", "phonopy, phonon spectrum and thermal properties from given force constants (6 atoms): 2 s on 4 vCPUs (Intel Xeon).", "phonopy, phonon density of states from given force constants (6 atoms): 1 s on 4 vCPUs (Intel Xeon).", "phonopy, phonon dispersion from given force constants (6 atoms): 1 s on 4 vCPUs (Intel Xeon).", "Together these used 11 vCPU-hours."]}}